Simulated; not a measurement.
{"molecule": "InCl(NMe2)", "what": "The cross section and rate for the ionisation of chloro(dimethylamido)indium by electrons, with its polarisability, in the gas", "formula": "C2H6ClInN", "ligands": {"NMe2": "dimethylamido"}, "about": "Each species is calculated as one molecule in vacuum, in its lowest form found. Molecules are chosen to fill series, and some have never been made.", "series": ["The ions of MCl(NMe2), in the gas", "The ions of In(NMe2)X, in the gas", "The ions of InClX, in the gas", "The ions of InClₙ(NMe2), in the gas", "The ions of InCl₂₋ₙ(NMe2)ₙ, in the gas", "The ions of InCl(NMe2)ₙ, in the gas"], "method": {"structure": "The lowest form found of the neutral, a doublet, from starts that the learned potential OrbMol-v2 proposed. It was relaxed in ωB97X-D3(BJ), in PySCF.", "cross_section": "The binary-encounter-Bethe (BEB) model of Kim and Rudd (Phys. Rev. A 50, 3954), a formula with no fitted constant, on the binding and kinetic energies of Hartree–Fock orbitals from PySCF 2.15.1. Those are in def2-TZVP. The level with the largest share (96%) of the orbital that ωB97X-D3(BJ)'s ion lacks is moved to ωB97M-V's vertical ionisation energy, as is any that lies above that, and the others keep Hartree–Fock's energies, which are often too deep. The rates depend strongly on those levels, so they're rougher than the peak. It's the total over all the ions that a collision gives, but leaves out excitation followed by autoionisation. Orbitals of like energies are listed together. Atoms beyond Ne have that basis uncontracted, and SBKJC core potentials, after Huo and Kim (Chem. Phys. Lett. 319, 576). Ionisation from those cores is left out.", "on_G₀W₀'s_levels": "The same sum, on ωB97X-D3(BJ)'s orbitals in that basis, with their binding energies from PySCF's G₀W₀ (density-fitted, by analytic continuation), and with no level moved. Each estimates a band of the photoelectron spectrum, without spin–orbit coupling, though beyond about 20 eV a real band often breaks up into satellites. Levels that DFT puts deeper than 40 eV only keep DFT's energies, and are marked so. A level's make-up is Löwdin's, in the free atoms' orbitals. Each spin has levels of its own, which only roughly stand for the ion's multiplets.", "dipole_and_polarisability": "ωB97M-V without its VV10 term, in PySCF, with all electrons in x2c-TZVPPall and diffuse functions. The polarisability is the electronic part alone, from the dipole in small static fields."}, "checks_against_measurements": ["On 13 measured peak cross sections of main-group molecules (etchants, CO2 and halides of Si, Ga, Ge and Sn), BEB on Hartree–Fock's levels is off by a mean of 1.54 Å² (20.6%), and it misses the limits that were set beforehand (20% in values, 50% in their differences, and 85% of those with the right sign). Its mean signed error is -9.8%, and its largest is 3.71 Å². Its differences between related molecules are 38% off, and 10 of the 11 that are clearly not zero have the right sign. On those 13, BEB on G₀W₀'s levels is off by 22.7%, and misses the limits too. On 7 more (alcohols, oxides of nitrogen and C2H2), which are too few to judge, the two are off by 12.5% and 20.6%, or 16.1% and 19.5% with a rough value for SiMe4.", "The rates, and the cross sections away from the peak, aren't checked.", "On 240 measured photoelectron bands up to 20 eV, of 50 small closed-shell molecules with no metal (matched in order), G₀W₀ is off by a mean of 0.24 eV (1.6%) and at most 1.0 eV, which passes the limit of 3% that was set beforehand. On 58 measured first bands of closed shells, many with heavy atoms, G₀W₀ is off by a mean of 0.15 eV (1.3%) and at most 0.5 eV, which passes the limit of 3% that was set beforehand. Radicals' aren't checked.", "On 16 measured polarisabilities (of hydrides, halides, three metallocenes and OsO4), ωB97M-V is off by a mean of 0.31 Å³ (3.6%), which passes the limit of 6% that was set beforehand, as do its trends. It had no case like this one, so this counts as unchecked."], "vertical_ionisation_energy_eV": {"ωB97M-V": 8.38, "PBE0-D3(BJ)": 8.23, "r²SCAN-D4": 8.16, "B2GP-PLYP-D3(BJ)": 8.41, "CCSD(T)": 8.47}, "Hartree–Fock_orbitals_[binding_eV,kinetic_eV,electrons]": [[8.2, 20.4, 2, "moved to the ionisation energy"], [11.0, 22.7, 4], [11.7, 36.7, 1], [12.3, 32.7, 1], [12.4, 43.3, 1], [13.4, 24.9, 1], [13.6, 30.3, 1], [14.9, 33.3, 2], [15.3, 27.9, 1], [15.6, 27.6, 1], [16.8, 24.9, 1], [17.0, 35.4, 1], [17.5, 36.8, 1], [17.9, 28.3, 2], [18.8, 31.3, 1], [22.3, 40.7, 1], [23.5, 39.8, 1], [26.5, 66.7, 2], [26.8, 41.3, 2], [27.4, 122.6, 8], [28.1, 67.7, 2], [32.3, 45.4, 1], [34.5, 50.7, 1], [96.9, 89.5, 6], [144.2, 59.8, 2], [306.6, 435.9, 4], [424.7, 602.0, 2]], "BEB_cross_section_Å²": {"10 eV": 0.43, "12 eV": 1.21, "15 eV": 3.0, "20 eV": 6.15, "30 eV": 10.5, "50 eV": 14.2, "70 eV": 15.0, "100 eV": 14.5, "200 eV": 11.6, "500 eV": 6.93, "1000 eV": 4.24}, "its_peak": {"eV": 72, "Å²": 15.0}, "BEB_rate_coefficient_for_Maxwellian_electrons_m³_per_s": {"kT = 2 eV": {"value": 6.4e-16, "with_the_methods'_highest_and_lowest_ionisation_energies": [6.2e-16, 7.2e-16]}, "kT = 3 eV": {"value": 4.3e-15, "with_the_methods'_highest_and_lowest_ionisation_energies": [4.2e-15, 4.6e-15]}, "kT = 5 eV": {"value": 2.4e-14, "with_the_methods'_highest_and_lowest_ionisation_energies": [2.3e-14, 2.5e-14]}, "kT = 10 eV": {"value": 1.1e-13, "with_the_methods'_highest_and_lowest_ionisation_energies": [1.1e-13, 1.1e-13]}}, "on_G₀W₀'s_levels": {"G₀W₀_levels_[binding_eV,kinetic_eV,electrons,make-up]": [[8.5, 23.6, 2, "50% In 5s, 28% Cl 3p"], [10.1, 23.5, 4, "94% Cl 3p"], [10.7, 44.4, 1, "65% N 2p, 22% H 1s"], [10.8, 38.9, 1, "39% N 2p, 28% Cl 3p"], [11.2, 39.1, 1, "37% N 2p, 30% Cl 3p"], [12.7, 24.2, 2, "38% In 5s, 34% Cl 3p"], [14.0, 33.8, 2, "54% C 2p, 32% H 1s"], [14.5, 28.5, 1, "60% C 2p, 37% H 1s"], [14.9, 28.3, 1, "58% C 2p, 38% H 1s"], [15.9, 36.5, 1, "48% C 2p, 29% N 2p"], [16.1, 25.6, 1, "56% C 2p, 29% H 1s"], [16.3, 37.4, 1, "46% C 2p, 31% N 2p"], [16.6, 28.1, 2, "50% C 2p, 24% H 1s"], [16.9, 28.8, 1, "47% C 2p, 26% N 2p"], [20.3, 41.4, 1, "31% H 1s, 26% C 2p"], [20.9, 41.2, 1, "33% H 1s, 23% C 2s"], [22.7, 85.8, 2, "63% In 4d, 32% Cl 3s"], [23.7, 48.4, 2, "57% Cl 3s, 35% In 4d"], [23.8, 41.4, 2, "46% C 2s, 30% H 1s"], [24.0, 121.0, 8, "99% In 4d"], [28.3, 47.2, 1, "40% N 2s, 29% C 2s"], [29.2, 50.0, 1, "46% N 2s, 25% C 2s"], [84.5, 89.8, 6, "100% In 4p", "DFT's"], [127.6, 60.5, 2, "100% In 4s", "DFT's"], [280.7, 435.5, 4, "99% C 1s", "DFT's"], [393.5, 601.4, 2, "100% N 1s", "DFT's"]], "BEB_cross_section_Å²": {"10 eV": 0.363, "12 eV": 1.55, "15 eV": 3.67, "20 eV": 7.25, "30 eV": 12.2, "50 eV": 16.2, "70 eV": 16.9, "100 eV": 16.3, "200 eV": 12.9, "500 eV": 7.68, "1000 eV": 4.69}, "its_peak": {"eV": 70, "Å²": 16.9}, "BEB_rate_coefficient_for_Maxwellian_electrons_m³_per_s": {"kT = 2 eV": 7.5e-16, "kT = 3 eV": 5.1e-15, "kT = 5 eV": 2.8e-14, "kT = 10 eV": 1.3e-13}, "agreement": "Its first level, at 8.45 eV, is 1% above ωB97M-V's vertical ionisation energy. Its peak is 13% above that on Hartree–Fock's levels, and its rate at kT = 3 eV is 19% above theirs."}, "in_ωB97M-V": {"dipole_moment_D": 5.45, "mean_polarisability_Å³": 14.6}, "atoms_in_ωB97X-D3(BJ)_Å": "In 0.000 0.000 0.000; Cl -1.663 -1.239 -1.291; C 2.181 1.515 -2.527; N 1.040 0.653 -2.418; C 0.533 0.197 -3.679; H 2.999 1.009 -3.059; H 1.931 2.413 -3.109; H 2.529 1.816 -1.537; H -0.342 -0.432 -3.523; H 0.269 1.053 -4.317; H 1.308 -0.370 -4.215", "run_times": ["ωB97X-D3(BJ) relaxations of a neutral species, with its vibrations, and its single points in four functionals and with spin–orbit coupling, and its ions at that structure, its Hartree–Fock orbitals and its dipole in small fields, in PySCF (11 atoms): 661 s on 8 vCPUs (AMD EPYC).", "ωB97X-D3(BJ) single points of a neutral and its cation, with the neutral's Hartree–Fock orbitals and G0W0 levels, in PySCF (11 atoms): 82 s on 4 vCPUs (AMD EPYC)."]}